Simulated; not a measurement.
{"formula": "La3BiO7", "space_group": "Cmcm", "property": "surface energy and band edges", "of": {"face": "(1 1 0)", "terminations": ["half a plane of O, with 2 O at 0.30 Å and La at 0.96 Å beneath it as cut", "half a plane of O, with 3 O at 1.60 Å beneath it as cut"]}, "method": {"name": "r²SCAN on a slab, with HSE06 for the band edges that are marked so", "program": "dft", "known_error": "In our tests on ten faces, ionisation energies were on average 0.4 eV off in HSE06 and 0.8 in r²SCAN, and up to 1.1 and 1.7 too low (MgO), and seven faces' affinities 0.3 and 0.4 eV off on average, and up to 0.9 and 1.2; the surface energy is untested."}, "notes": ["The band edges are the crystal's own, and leave out the face's states in the gap, which either side may hold.", "The cut leaves half of one plane on each side, and a face that ends in a whole plane can have very different values.", "The cut breaks 14.6 La–O (2.35 to 2.76 Å) and 1.8 Bi–O (2.09 Å) bonds per nm², for the two new faces together.", "The slab's two sides differ, so its energy and stress are their means, and any pair of numbers is in the order of the terminations.", "The slab is bare and stoichiometric. A learned potential (PET-OMat) chose its cut and starting positions, from which r²SCAN relaxed it, with its middle held. A reconstruction may have been missed.", "The remaining notes are on the crystal's structure and ground state.", "The gap in r²SCAN is typically 20 to 30% too narrow, by our tests."], "caution": "Some of these results are doubtful; see the notes after them.", "values": {"mean_surface_energy_J_per_m2": 0.98, "ionisation_energy_eV": [5.55, 5.82], "electron_affinity_eV": [3.72, 3.99], "ionisation_energy_hse06_eV": [6.25, 6.43], "electron_affinity_hse06_eV": [3.53, 3.71], "filled_surface_states_above_valence_top_eV": 0.29, "empty_surface_states_below_conduction_bottom_eV": 0.95, "mean_tensile_surface_stress_averaged_over_directions_N_per_m": 1.7, "outer_atoms_move_out_from_slab_middle_A": [{"O": -0.27}, {"O": -1.13}]}, "structure": {"cell": {"a": 7.856, "b": 11.203, "c": 7.996}, "sites": [["La", "4a", 0, 0, 0], ["La", "8g", 0.2358, 0.2642, 0.25], ["Bi", "4b", 0, 0.5, 0], ["O", "4c", 0, 0.1349, 0.25], ["O", "4c", 0, 0.4314, 0.25], ["O", "4c", 0, 0.8718, 0.25], ["O", "16h", 0.198, 0.3763, 0.5275]], "relaxed_in": "r²SCAN", "starting_structure": "a calculated one from the Alexandria database", "slab": {"atoms": 66, "thickness_A": 19.3, "surface_cell": {"a": 6.84, "b": 8.0, "gamma": 90.0}}}, "ground_state": {"method": "r²SCAN", "program": "dft", "energy_above_hull_meV_per_atom": 0, "magnetic_order": "none"}, "notes_on_the_results": {"notes": ["Relaxing forms new Bi–O bonds of 2.28 Å in place of severed ones.", "It moves O atoms by up to 2.2 Å, so the values are of a face that has rearranged, and may no longer end as it was cut.", "The values leave out spin–orbit coupling, which takes the crystal's gap from 1.83 to 1.86 eV, and can move both band edges.", "Another cut of this face gives 1.12 J/m²."]}, "run_times": {"this_property": ["The learned potential PET-OMat, first guess at the structure, which DFT may not use (22 atoms): 9 s on 4 vCPUs (AMD EPYC).", "The learned potential PET-OMat, screening and relaxations of candidate slabs, 4 runs: from 2.5 min (at most 128 atoms, 1 face) to 6.9 min (at most 128 atoms, 13 faces) on 16 vCPUs, summing to 16 min.", "r²SCAN relaxation in a fixed cell, 3 runs (88 atoms, 6 k-points, cell with vacuum): from 44 s (7 steps) to 3.0 min (13 steps) on 16 vCPUs, summing to 4.5 min.", "r²SCAN single point, 5 runs: from 65 s (44 atoms, 24 k-points) to 4.4 min (88 atoms, 6 k-points, cell with vacuum) on 4 vCPUs, summing to 9.6 min.", "r²SCAN single point, 2 runs (88 atoms, cell with vacuum): 28 s (6 k-points) and 72 s (12 k-points) on 16 vCPUs.", "r²SCAN relaxation in a fixed cell, 9 runs (cell with vacuum): from 44 s (44 atoms, 9 k-points, 7 steps) to 5.8 min (132 atoms, 6 k-points, 10 steps) on 16 vCPUs, summing to 17 min.", "r²SCAN single point (132 atoms, 6 k-points, cell with vacuum): 5 s on one H100 GPU.", "r²SCAN single point, 17 runs (cell with vacuum): from 22 s (66 atoms, 9 k-points) to 3.6 min (132 atoms, 12 k-points) on 16 vCPUs, summing to 19 min.", "r²SCAN single point, 5 runs: from 20 s (22 atoms, 36 k-points) to 2.7 min (22 atoms, 616 k-points) on 4 vCPUs (Intel Xeon), summing to 5.6 min.", "r²SCAN single point with band energies, 6 runs (cell with vacuum): from 69 s (66 atoms, 9 k-points, bands at 13 k-points) to 7.1 min (132 atoms, 12 k-points, bands at 14 k-points) on 16 vCPUs (Intel Xeon), summing to 24 min.", "r²SCAN single point with band energies, 2 runs (22 atoms, bands at 1 k-point): 14 s (3×3×3 k-mesh) and 24 s (36 k-points) on 4 vCPUs (Intel Xeon).", "HSE06 single point with band energies (22 atoms, 36 k-points, bands at 1 k-point): 68 s on 16 vCPUs (Intel Xeon).", "HSE06 single point, 6 runs (cell with vacuum): from 54 s (44 atoms, 4 k-points) to 19 min (88 atoms, 6 k-points) on 16 vCPUs (Intel Xeon), summing to 33 min.", "Together these used 32 vCPU-hours and 5 s of an H100.", "These runs were for 7 cuts of its faces together."]}}